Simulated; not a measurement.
{"what": "the O 1s, Ti 2p and N 1s XPS lines at a defect", "defect": "interstitial O", "place": "in the electrode's outer plane at interface 2", "stack": "monoclinic HfO₂(010) between TiN(001) electrodes with 7.5 more O per nm²", "series": ["XPS lines: Interstitial O, in a stack of monoclinic HfO₂(010) between TiN(001) electrodes with 7.5 more O per nm², by its depth", "XPS lines: Interstitial O at the interface, for monoclinic HfO₂ between electrodes, by the electrode"], "model": "The clean cell has 304 atoms and an area of 107 Å², with sides of 10.6 and 10.7 Å. It repeats the electrode and the oxide with no vacuum, so it's a shorted capacitor with two interfaces, whose outer planes of metal are 21.9 Å apart. The electrode is 5 atomic planes of rock-salt TiN(001). It's strained by +2.5% and −3.0% in the plane, to fit the oxide, which has r²SCAN's lattice. The oxide has 8 O atoms beyond its formula for each interface. From interface 1 to 2, its planes of 8 cations have 16, 16, 16, 16, 16, 16, 16 and 16 O atoms before, between and after them. The learned potential PET-MAD annealed its faces from 2200 K, with springs that kept the electrode whole and the layers from mixing. r²SCAN took the lowest of 3 such stacks, tried 14 local disturbances on it (none of the last round lowered it by over 0.06 eV), and relaxed its atoms and period. It is one model, and a real interface has many structures.", "method": "XPS binding energies by ΔSCF in VASP 6.6.1, with plane waves to 420 eV and PAW potentials, in the meta-GGA r²SCAN, the meta-GGA LAK and the GGA PBEsol, each self-consistent. A binding energy is the total energy with one core electron taken from one atom, less the ground state's, with the atoms held. The valence electrons relax about the hole. The hole is spherical and has no spin, and the other core electrons are frozen, so there are no multiplets, spin–orbit splittings, satellites or widths. The structures were relaxed beforehand in our DFT code's r²SCAN. The runs have the one k-point (¼, ¼, 0), 0.2 eV of Gaussian smearing and no spin. The electron goes to the Fermi level, so the cell stays neutral. The hole's periodic images are removed by this study's own model of a Gaussian charge between grounded plates, with the oxide's calculated optical permittivity. The metal's electrons screen the hole, partly on its own atom, whose gain is counted in the bands within about 1 eV of the Fermi level. Holes are made only in the metal and within about 5.5 Å of it, since in so small a cell a further one and its images can pull the oxide's conduction band down to the Fermi level. The defect has the lowest form that a search found near its site, from starts that were built by rule or proposed by learned potentials. It's named as it was built, and its bonds show what it became. Only a few of the added and near atoms have a hole. Most near ones were picked for a bond to an added atom or for the largest change of their potential in our DFT code, so they aren't typical. The Fermi level sets its charge. Its own images are removed by that model too, with the static permittivity and a charge that is fitted to the far atoms' levels. The PAW files are Hf_sv_GW, N, O and Ti_sv. Where mixing didn't settle, a run went on by direct minimisation, and any error from FEXCP is that first try's.", "known_errors": "Against measurements, this study's HSE06 values (r²SCAN's at metals) were off on average by 0.32 eV (28.4%) in 55 shifts of atoms at interfaces or defects (with the right sign in 50 of the 51 of 0.3 eV or more), 0.33 eV (12.1%) in 16 shifts between layers (with the right sign in 16 of the 16 of 0.3 eV or more) and 0.42 eV (42% of a typical shift of 1 eV) in 38 lines counted from another element's or from a metal's Fermi level. Our marks are 25% with nine right signs in ten for each of the first two groups, and 0.5 eV for the third. By those, the first misses. Without GeO₂'s values, whose miss led us to change Ge's PAW file, the first group was 0.29 eV (26.6%) off, and the first misses. 49 more measured values have no calculated one. A measured peak's assignment to a bonding is itself often inferred, and some were measured on another shell, as Ga's and Ge's 3d. Of the shifts in the first two groups, O's 12 were 0.50 eV (32.1%) off. As a test of the frozen core, HSE06's shifts between gas molecules were set against all-electron ΔSCF in PySCF: O 1s was, on average over 15 shifts, 0.02 eV (1%) off; Ti 2p was, in one shift, 0.29 eV (7%) too large; N 1s was, on average over 5 shifts, 0.07 eV (2%) off. The oxide's binding energies include this model's interface dipole, and are probably too high: against 18 measurements, such stacks' barriers for electrons in our DFT code's HSE06 were 0.8 eV off on average (25%) with oxidised interfaces and 1.3 eV (42%) with stoichiometric ones, mostly too low. In r²SCAN, in two stacks on Ru, a 4 × 4 mesh of k-points lowered the metal's line by 0.12 to 0.13 eV, which can be most of a metal atom's shift, and six of the oxide's by up to 0.06 eV (6% of a shift of 1 eV). In four stacks, twice the area moved eight of the oxide's lines by −0.07 to +0.12 eV. It raised most those whose hole draws part of an electron into the oxide, as happens where the barrier is low. ", "notes": ["With the defect, N11 lies 2.1 Å from its own site in the clean stack; the added O305 has taken the site of N11; 12 bonds beyond the defect's own atoms have formed or broken, so the changes include a rearrangement of the stack."], "conventions": "A shift is positive where the binding energy is higher, and counts from a layer's mean line in the clean stack: O 1s from that of the monoclinic HfO₂(010) and Ti 2p and N 1s from that of the electrode. A mean line is that of the layer's regular inner atoms, with their mean initial state and the mean screening of up to three of them. In the oxide they are those 3 to 5.5 Å from the metal, which screens them more than it would a thick film, and so unevenly that this zero is uncertain by a few tenths of an eV. A shift's initial-state part is that of the core's Kohn–Sham level in the ground state, and its final-state part is the rest, which comes from how the hole is screened. Each binding energy is calculated as a difference from the same line in a gas, and put on an absolute scale by the measured O 1s at 539.9 eV in H₂O (as given in Huang, J. Chem. Theory Comput., 20, 7990, 2024), Ti 2p₃/₂ at 465.4 eV in TiCl₄ (as given in Kahk, Faraday Discuss., 236, 364, 2022) and N 1s at 405.56 eV in NH₃ (as given in Huang, J. Chem. Theory Comput., 20, 7990, 2024). A shift uses no measured value. Bader charges are our DFT code's, in r²SCAN, without the hole. Atoms keep their numbers in the clean stack. A depth counts from the plane that divides two layers, which an interface's own atoms can lie on either side of. Added atoms follow the last. A change is an atom's binding energy with the defect, less its own in the clean stack. Places in Å count from the defect's centre, with z across the layers.", "mean_lines_of_the_clean_stack": [{"line": "Ti 2p", "layer": "electrode", "inner_atoms": 12, "of_which_a_hole_counts_in_the_mean": 1, "shift_eV": "the zero", "Ti 2p₃/₂ binding energy from the Fermi level, eV": {"r²SCAN": 455.15, "LAK": 455.02, "PBEsol": 455.58}, "standard_deviation_of_their_initial_state_shifts_in_PBEsol_eV": 0.04}, {"line": "N 1s", "layer": "electrode", "inner_atoms": 12, "of_which_a_hole_counts_in_the_mean": 1, "shift_eV": "the zero", "N 1s binding energy from the Fermi level, eV": {"r²SCAN": 397.06, "LAK": 397.0, "PBEsol": 397.29}, "standard_deviation_of_their_initial_state_shifts_in_PBEsol_eV": 0.08}, {"line": "O 1s", "layer": "monoclinic HfO₂(010)", "inner_atoms": 32, "of_which_a_hole_counts_in_the_mean": 3, "shift_eV": "the zero", "O 1s binding energy from the Fermi level, eV": {"r²SCAN": 530.64, "LAK": 530.63, "PBEsol": 530.7}, "standard_deviation_of_their_initial_state_shifts_in_PBEsol_eV": 0.21, "part of the line that is screening by the other layers, in the continuum model, eV": -0.27}], "the_same_atoms_in_the_clean_stack": [{"atom": "Ti44", "place": "2.1 Å into the electrode from the electrode's outer plane at interface 2", "bonds_angstrom": {"N11": 1.925, "N32": 2.055, "N31": 2.121, "N40": 2.123, "N41": 2.143, "N59": 2.318}, "bader_charge": 1.97, "Ti 2p shift, eV": {"r²SCAN": 0.46, "LAK": 0.5, "PBEsol": 0.35}, "parts_of_PBEsol's_shift_eV": {"initial_state": 0.17, "final_state": 0.18}, "Ti 2p₃/₂ binding energy from the Fermi level, eV": {"r²SCAN": 455.61, "LAK": 455.52, "PBEsol": 455.93}}, {"atom": "N11", "place": "in the electrode's outer plane at interface 2", "bonds_angstrom": {"Ti44": 1.925, "Ti16": 2.157, "Ti22": 2.164, "Ti15": 2.175}, "bader_charge": -1.55, "N 1s shift, eV": {"r²SCAN": -1.01, "LAK": -1.04, "PBEsol": -0.99}, "parts_of_PBEsol's_shift_eV": {"initial_state": -0.89, "final_state": -0.1}, "N 1s binding energy from the Fermi level, eV": {"r²SCAN": 396.05, "LAK": 395.96, "PBEsol": 396.3}}], "with_the_defect": [{"place": "0.3 Å into the electrode from the electrode's outer plane at interface 2", "new_bonds_angstrom": {"N4–N11": 1.4, "Ti7–O303": 2.38, "N11–Ti37": 2.02, "N12–Ti23": 2.43, "Ti16–O286": 2.13, "Ti16–O305": 1.98, "Ti22–O305": 2.06, "Ti23–O305": 2.27, "Ti44–O305": 2.1}, "broken_bonds_angstrom": {"N3–Ti7": 2.82, "N4–Ti16": 3.12, "N5–Ti16": 2.86, "Ti8–O287": 2.75, "N11–Ti22": 4.13, "N11–Ti44": 3.21, "Ti16–N32": 3.13}, "atoms_with_a_hole": [{"atom": "O305", "which": "added", "place": "0.3 Å into the electrode from the electrode's outer plane at interface 2", "bonds_angstrom": {"Ti16": 1.981, "Ti22": 2.056, "Ti44": 2.1, "Ti23": 2.267}, "bader_charge": -1.29, "O 1s shift, eV": {"r²SCAN": -0.27, "LAK": -0.26, "PBEsol": -0.24}, "parts_of_PBEsol's_shift_eV": {"initial_state": 0.67, "final_state": -0.91}, "O 1s binding energy from the Fermi level, eV": {"r²SCAN": 530.37, "LAK": 530.37, "PBEsol": 530.45}}, {"atom": "Ti44", "which": "bonded to the added O", "place": "2.3 Å into the electrode from the electrode's outer plane at interface 2", "bonds_angstrom": {"N32": 2.055, "O305": 2.1, "N41": 2.106, "N59": 2.11, "N40": 2.115, "N31": 2.142}, "bader_charge": 1.96, "Ti 2p shift, eV": {"r²SCAN": 0.34, "LAK": 0.37, "PBEsol": 0.28}, "parts_of_PBEsol's_shift_eV": {"initial_state": 0.28, "final_state": 0.0}, "Ti 2p₃/₂ binding energy from the Fermi level, eV": {"r²SCAN": 455.49, "LAK": 455.39, "PBEsol": 455.85}, "change_eV": {"r²SCAN": -0.12, "LAK": -0.13, "PBEsol": -0.07}, "parts_of_PBEsol's_change_eV": {"initial_state": 0.11, "final_state": -0.18}}, {"atom": "N11", "which": "2.6 Å from the defect's centre", "place": "in the electrode's outer plane at interface 2", "bonds_angstrom": {"N4": 1.403, "Ti15": 2.013, "Ti37": 2.016, "Ti16": 2.074}, "bader_charge": -0.97, "N 1s shift, eV": {"r²SCAN": 0.49, "LAK": 0.49, "PBEsol": 0.4}, "parts_of_PBEsol's_shift_eV": {"initial_state": 0.03, "final_state": 0.37}, "N 1s binding energy from the Fermi level, eV": {"r²SCAN": 397.55, "LAK": 397.49, "PBEsol": 397.69}, "change_eV": {"r²SCAN": 1.5, "LAK": 1.54, "PBEsol": 1.39}, "parts_of_PBEsol's_change_eV": {"initial_state": 0.92, "final_state": 0.47}}], "near_atoms_angstrom": {"O305": [0.0, 0.0, 0.0], "Ti16": [-1.68, 0.4, -0.97], "Ti22": [2.03, -0.15, -0.26], "Ti44": [-0.1, 0.35, 2.07], "Ti23": [-0.22, -2.12, -0.77], "O286": [-0.51, -0.84, -2.25], "N11": [-1.3, 2.29, -0.19], "N12": [-2.39, -1.34, 0.01], "N20": [1.7, -2.17, 0.05], "N41": [-0.38, -1.74, 2.13], "N40": [1.97, -0.05, 2.03], "N10": [2.28, 2.03, 0.02], "O301": [2.13, -0.37, -2.15], "N32": [-2.11, 0.79, 2.1], "O300": [-1.15, 1.41, -2.53], "Ti15": [0.36, 2.98, -1.09], "N31": [0.24, 2.46, 2.15]}, "PBEsol's initial-state changes of the near atoms' lines, with no hole, eV": {"Ti16 2p": -0.05, "Ti22 2p": 0.04, "Ti44 2p": 0.11, "Ti23 2p": 0.07, "O286 1s": 0.42, "N11 1s": 0.92, "N12 1s": 0.14, "N20 1s": 0.13, "N41 1s": 0.14, "N40 1s": 0.0, "N10 1s": -0.1, "O301 1s": 0.2, "N32 1s": -0.24, "O300 1s": -0.2, "Ti15 2p": -0.46, "N31 1s": -0.09}}], "agreement_of_the_functionals_on_the_changes": {"margin": 0.1, "all methods": {"on_each_atom's_sign": {"agree": 1, "disagree": 0, "too_close_to_tell": 1}, "on_each_pair's_order": {"agree": 1, "disagree": 0}}, "LAK against r²SCAN": {"on_each_atom's_sign": {"agree": 2, "disagree": 0}, "on_each_pair's_order": {"agree": 1, "disagree": 0}, "mean_difference": 0.015, "mean_absolute_difference_as_percent_of_the_mean_size": 3.1, "mean_absolute_difference_in_changes_between_atoms_as_percent_of_their_mean_size": 3.1}, "PBEsol against r²SCAN": {"on_each_atom's_sign": {"agree": 1, "disagree": 0, "too_close_to_tell": 1}, "on_each_pair's_order": {"agree": 1, "disagree": 0}, "mean_difference": -0.03, "mean_absolute_difference_as_percent_of_the_mean_size": 9.9, "mean_absolute_difference_in_changes_between_atoms_as_percent_of_their_mean_size": 9.9}}, "median minutes for one hole on 32 CPUs, with each functional starting from the last one's orbitals": {"PBEsol": 11.7, "r²SCAN": 8.8, "LAK": 13.0}, "run_times": ["single points of the ground state in VASP, in PBEsol, then r²SCAN, then LAK, 2 runs (304 to 305 atoms): 1,629 to 3,505 s each on 32 vCPUs (AMD EPYC).", "single points with a core hole in VASP, in PBEsol, then r²SCAN, then LAK, 10 runs (304 to 305 atoms): 1,310 to 3,851 s each on 32 vCPUs (AMD EPYC, Intel Xeon)."]}